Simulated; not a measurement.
{"formula": "SrLaZn2Si2", "space_group": "P-3m1", "property": "surface energy and work function", "of": {"face": "(1 0 -1 0)", "termination": "ZnSi, with SrLa at 1.22 Å beneath it as cut"}, "method": {"name": "r²SCAN on a slab", "program": "dft", "known_error": "In our r²SCAN tests, work functions were 0.2 eV too low on average and up to 0.7 (37 faces of 16 crystals), and five elements' mean surface energies within 21% of measurement; compounds' are untested."}, "notes": ["The surface stress is rough: in our test on one face of a metal, it went from 0.8 to 1.9 N/m with the mesh and the thickness.", "The slab is bare and stoichiometric. A learned potential (PET-OMat) chose its cut and starting positions, from which r²SCAN relaxed it. A reconstruction may have been missed, and no other thickness was tried."], "values": {"surface_energy_J_per_m2": 1.54, "work_function_eV": 4.57, "tensile_surface_stress_averaged_over_directions_N_per_m": 1.2, "outer_atoms_move_out_from_slab_middle_A": {"Zn": 0.2, "Si": -0.15}}, "structure": {"cell": {"a": 4.232, "c": 8.968}, "sites": [["Sr", "1a", 0, 0, 0], ["La", "1b", 0, 0, 0.5], ["Zn", "2d", "1/3", "2/3", 0.2642], ["Si", "2d", "1/3", "2/3", 0.7405]], "relaxed_in": "r²SCAN", "starting_structure": "a calculated one from the Open Quantum Materials Database", "slab": {"atoms": 24, "thickness_A": 14.7, "surface_cell": {"a": 4.23, "b": 8.97, "gamma": 90.0}}}, "ground_state": {"method": "r²SCAN", "program": "dft", "energy_above_hull_meV_per_atom": 0, "magnetic_order": "none"}, "notes_on_the_results": {"notes": ["The cut breaks 10.5 Zn–Si (2.44 Å), 5.3 La–Si (3.26 Å), 5.3 La–Zn (3.23 Å), 5.3 Sr–Si (3.37 Å) and 5.3 Sr–Zn (3.40 Å) bonds per nm², for the two new faces together.", "Another cut of this face gives 1.41 J/m²."]}, "run_times": {"this_property": ["The learned potential PET-OMat, first guess at the structure, which DFT may not use (6 atoms): 6 s on 4 vCPUs (AMD EPYC).", "The learned potential PET-OMat, screening and relaxations of candidate slabs, 3 runs (at most 112 atoms): from 39 s (1 face) to 2.2 min (13 faces) on 16 vCPUs (Intel Xeon), summing to 3.6 min.", "r²SCAN relaxation in a fixed cell, 6 runs (cell with vacuum): from 20 s (12 atoms, 81 k-points, 7 steps) to 2.4 min (30 atoms, 36 k-points, 6 steps) on 16 vCPUs (Intel Xeon), summing to 8.2 min.", "r²SCAN single point, 4 runs: from 24 s (6 atoms, 1,352 k-points) to 1.8 min (6 atoms, 1,560 k-points) on 4 vCPUs (Intel Xeon), summing to 4.5 min.", "r²SCAN single point, 8 runs: from 28 s (12 atoms, 832 k-points) to 2.7 min (60 atoms, 39 k-points, cell with vacuum) on 16 vCPUs (Intel Xeon), summing to 10 min.", "Together these used 6.2 vCPU-hours.", "These runs were for 6 cuts of its faces together."]}}